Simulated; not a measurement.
{"formula": "LaInS3", "space_group": "Pnma", "property": "point defect", "of": {"defect": "In vacancy"}, "method": {"name": "r²SCAN supercell at one k-point, searched from several starting structures in PBEsol, corrected for its size, and set against HSE06's band edges", "program": "VASP 6.6.1, with our DFT code for the band edges and the permittivity, and pydefect 0.10.1 for the correction"}, "notes": ["Charges from +1 to −3 were calculated, in a supercell of 80 atoms whose images lie 11.4 Å apart. There, at one mean-value k-point, away from Γ, VASP relaxed 38 defect structures with PBEsol, and then, with r²SCAN, the best at each charge that the defect held. A relaxation stops, often at its first step in the second functional, once it is predicted to gain under 4 meV more in the first or 8 meV in the second, and that gain is counted. One that runs out of steps may have up to 50 meV left. The size correction (after Kumagai and Oba) uses a static permittivity of 24 to 25 by axis.", "At a charge of −1 or above, the vacancy's holes can bond the anions around it in many ways. So further starting structures brought those anions together, or moved one towards the empty site. The most promising new structures, if any, were also relaxed in r²SCAN, and count where it finds them clearly lower. A still lower one isn't ruled out. Much of the conduction-band bottom lies on La, whose 4f levels r²SCAN misplaces, so the defect's levels are less sure than usual.", "The remaining notes are on the crystal's structure and ground state.", "The gap in r²SCAN is typically 20 to 30% too narrow, by our tests."], "caution": "Some of these results are doubtful; see the notes after them.", "structure": {"cell": {"a": 8.061, "b": 4.034, "c": 13.656}, "sites": [["La", "4c", 0.0942, 0.25, 0.1692], ["In", "4c", 0.3387, 0.25, 0.9414], ["S", "4c", 0.1824, 0.25, 0.783], ["S", "4c", 0.3491, 0.25, 0.5118], ["S", "4c", 0.4756, 0.25, 0.1151]], "relaxed_in": "r²SCAN", "starting_structure": "a calculated one from the Open Quantum Materials Database"}, "values": {"host_band_gap_eV": 1.79, "stable_charges": [1, -1, -3], "further_charges_may_be_stable": true, "transition_levels": [{"charges": "+1/-1", "above_valence_band_eV": 0.85, "below_conduction_band_eV": 0.94}, {"charges": "-1/-3", "above_valence_band_eV": 1.23, "below_conduction_band_eV": 0.56}], "formation_energy_with_fermi_level_at_valence_band_top_eV": {"+1": 0.4, "0": 1.56, "-1": 2.11, "-3": 4.57}, "formation_energy_with_fermi_level_in_mid_gap_eV": 1.21, "growth_for_these_energies": {"favours_the_defect": "most", "chemical_potentials_from_elements_at_0_K_eV": {"In": -1.58}, "in_equilibrium_with": ["the phases into which the crystal would decompose, in its place", "solid La₃InS₆ from the Materials Project", "solid LaS₂ from the Materials Project"]}, "opposite_growth": {"chemical_potentials_from_elements_at_0_K_eV": {"In": -0.34}, "in_equilibrium_with": ["the phases into which the crystal would decompose, in its place", "solid La₃In₅S₁₂ from Alexandria", "solid La₃InS₆ from the Materials Project", "solid InS from the Materials Project"], "adds_to_formation_energy_eV": 1.24}}, "ground_state": {"method": "r²SCAN", "program": "our DFT code", "energy_above_hull_meV_per_atom": 20, "magnetic_order": "none"}, "notes_on_the_results": {"notes": ["Aligned by the mean electrostatic potential, HSE06's valence-band top lies 0.33 eV below r²SCAN's, and its conduction-band bottom 0.12 eV above r²SCAN's, whose gap is 1.34 eV with the supercell's settings. Unless it is said below, a deep level stays put while those edges move, so its depth changes by that edge's shift.", "The level (+1/−1) takes more than one electron at once (negative U), and there the charge 0 lies 0.30 eV higher. The level (−1/−3) takes more than one electron at once (negative U), and there the charge −2 lies 0.30 eV higher with its hole self-trapped (and its self-interaction taken out).", "At a charge of −3, its 6 nearest S (at first 2.50 to 2.70 Å away) move about 0.1 Å outwards. At a charge of −1, its 6 nearest S (at first 2.50 to 2.70 Å away) move by up to 0.5 Å outwards, and two S have formed a bond of 2.08 Å. At a charge of +1, its 6 nearest S (at first 2.50 to 2.70 Å away) move by up to 0.5 Å outwards and 0.1 Å inwards, and 4 atoms have between them formed 2 S–S bonds of 2.09 Å.", "These energies put the crystal 20 meV per atom above its competing phases of other formulas, which is within the functional's error, so it is taken as level with them, which narrows the chemical potentials' range or fixes them.", "The following capture's numbers are only for information, and aren't settled, since one of its two states is never stable. At a charge of −2 the defect can capture an electron from the conduction-band bottom, which frees 0.86 eV. The atoms then move, by 4.9 amu^½ Å in mass-weighted distance, and give 0.78 eV to phonons, so the emission peaks at 0.08 eV. Of that relaxation, 0.17 eV is the correction for the cell's size, mostly for the ions' polarisation beyond it. The motion and its forces are only those within the cell. By the forces that set off that motion, the phonons' mean energy is 25 meV, and so the Huang–Rhys factor is 31. That makes the band 0.33 eV wide at half its height in the cold, and 0.49 eV at 300 K. The two states' parabolas cross 0.00 eV up, which is the classical barrier to capture without light. Any error in HSE06's gap passes into these energies. This capture is at the level (−2/−3), 0.93 eV above the valence-band top and 0.86 eV below the conduction-band bottom. That isn't among the levels above, since the state at a charge of −2 misses being stable by 0.30 eV where it comes nearest. In that state the hole traps itself. It is shared by two S, which close from 3.17 to 2.81 Å and hold 36% and 32% of its orbital.", "With the Fermi level at the valence-band top, S on In's site and a distant vacancy of S together cost 0.5 eV less, so there this vacancy may turn into such a pair.", "With the Fermi level at the valence-band top, the formation energy is 3.64 eV at a charge of −2. By these runs that charge is never stable.", "With the Fermi level less than 0.27 eV below the conduction-band bottom its energy is below zero, so it would form until it had pushed the Fermi level back."], "on_the_method": {"known_error": "This sort of defect wasn't checked systematically, but donors' levels deeper than 0.1 eV were 0.4 eV from measured ones on average, and anion vacancies' 0.6 eV; formation energies were 0.5 eV off for Schottky and Frenkel pairs, nearly all in halides, and a like calculation of neutral oxygen vacancies was 0.8 eV off."}}, "run_times": {"this_property": ["Our DFT code, r²SCAN single point (20 atoms, 24 k-points): 8 s on 4 vCPUs (AMD EPYC 9R45).", "Our DFT code, HSE06 single point with band energies (20 atoms, 32 k-points, bands at 2 k-points): 3.7 min on 32 vCPUs (Intel Xeon).", "Our DFT code, r²SCAN single point with band energies (20 atoms, 48 k-points, bands at 4 k-points): 32 s on 4 vCPUs (Intel Xeon Platinum 8488C).", "Our DFT code, r²SCAN DFPT Γ-point phonons, permittivity and Born charges with their ground state (20 atoms, 36 k-points, further k-points of its own for the field's response): 98 s on 16 vCPUs (AMD EPYC).", "pydefect, finite-size charge corrections, 45 runs: 1 to 4 s each on 4 vCPUs, summing to 1.7 min.", "Its runs, timed or not, include those on the perfect crystal, and any on an element, but not those behind its hull of competing phases."]}}